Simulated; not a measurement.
{"formula": "Cs3PuBr7", "space_group": "Cm", "property": "band gap", "method": {"name": "HSE06, without phonons or spin–orbit coupling", "program": "dft", "known_error": "We have no test on such magnets, and in our tests on four magnetic dioxides of actinides HSE06 missed the measured gap by 0.3 eV on average."}, "notes": ["Whether the gap is direct is judged in the zone of the magnetic cell, which is twice as large as the crystal's primitive cell and folds its bands.", "Spin–orbit coupling, which is left out, splits a partly filled f shell, and may change this gap markedly.", "The remaining notes are on the crystal's structure and ground state.", "A partly filled 5f shell has several states in r²SCAN, and a calculation can end in one that is up to 0.1 eV per atom above the lowest, with another gap and another ranking of the magnetic orders.", "r²SCAN puts the filled 5f levels of plutonium too high and the empty ones too low, so the real gap may be much wider than r²SCAN's, as it was by 1.5 to 2 eV in our tests of three dioxides.", "r²SCAN+rVV10 can choose the wrong magnetic order, or give one to a crystal that really has none."], "caution": "The crystal's structure or ground state is in some doubt; see the notes after the results.", "structure": {"cell": {"a": 9.527, "b": 10.556, "c": 9.561, "beta": 110.22}, "sites": [["Cs", "2a", 0, 0, 0], ["Cs", "4b", 0.0973, 0.2561, 0.5263], ["Pu", "2a", 0.5052, 0, 0.0517], ["Br", "2a", 0.3851, 0, 0.2824], ["Br", "2a", 0.5947, 0, 0.805], ["Br", "2a", 0.8923, 0, 0.6078], ["Br", "4b", 0.2091, 0.3212, 0.2077], ["Br", "4b", 0.3038, 0.1809, 0.9013]], "relaxed_in": "r²SCAN+rVV10", "starting_structure": "a calculated one from the Alexandria database"}, "values": {"band_gap_eV": 1.79, "gap_type": "indirect, but nearly direct", "least_direct_gap_eV": 1.81, "band_gap_with_spin_orbit_eV": null}, "ground_state": {"method": "r²SCAN+rVV10", "program": "dft", "energy_above_hull_meV_per_atom": 73, "band_gap_eV": 0.82, "band_gap_with_spin_orbit_eV": 0.86, "magnetic_order": "antiferromagnetic"}, "notes_on_the_results": {"notes": ["HSE06 with spin–orbit coupling isn't set up here for magnets. The change that the coupling makes in r²SCAN+rVV10 would leave a gap of 1.83 eV, but what it does to this partly filled shell there needn't hold in HSE06.", "The remaining notes are on the crystal's structure and ground state.", "The crystal's relaxation moved far from the starting structure.", "The ground state's moments on plutonium are the spins alone, without the orbital moments that spin–orbit coupling brings. The real moments on plutonium, and their order, may be quite different, or they may vanish."]}, "run_times": {"this_property": ["HSE06 single point with band energies, 2 runs (22 atoms, 8 k-points, bands at 7 k-points, spin-polarised): 25 to 32 min each on 32 vCPUs (Intel Xeon).", "PBEsol+U single point, 2 runs (22 atoms, 4 k-points, spin-polarised): 32 to 89 s each on 4 vCPUs (Intel Xeon).", "PBEsol+U search for the lowest filling of the orbitals (22 atoms, 4 k-points, spin-polarised, light settings): 7.1 min on 4 vCPUs (Intel Xeon).", "Together these used 31 vCPU-hours."]}}